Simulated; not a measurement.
{"formula": "NaLi2Ru6O12", "space_group": "P-6", "property": "surface energy and work function", "of": {"face": "(1 1 -2 0)", "terminations": ["NaLi2, with O at 0.20 Å beneath it as cut", "O, with O at 0.09 Å and O at 1.03 Å beneath it as cut"]}, "method": {"name": "r²SCAN on a slab", "program": "dft", "known_error": "In our r²SCAN tests on four faces of Fe and Ni, work functions were 0.25 to 1.0 eV too low, and Fe's mean surface energy matched measurement; other magnets' are untested."}, "notes": ["The slab was started in the crystal's magnetic order, and no other was tried at the face.", "The surface stress is rough: in our test on one face of a metal, it went from 0.8 to 1.9 N/m with the mesh and the thickness.", "The moments are sizes, for each element's outermost atoms, however deep those lie. Each is within a sphere whose radius is about 0.4 of its atom's shortest bond, so a change in that bond at the face changes the value by that alone.", "The slab's two sides differ, so its energy and stress are their means, and any pair of numbers is in the order of the terminations.", "The slab is bare and stoichiometric. A learned potential (PET-OMat) chose its cut and starting positions, from which r²SCAN relaxed it, with its middle held. A reconstruction may have been missed, and no other thickness was tried.", "The remaining notes are on the crystal's structure and ground state.", "Without a U, r²SCAN can turn an insulating oxide or halide with moments into a metal.", "r²SCAN can give a metal moments that are too large, or that the real one lacks, and can choose the wrong order."], "caution": "The crystal's structure or ground state is in some doubt; see the notes after the results.", "structure": {"cell": {"a": 9.425, "c": 2.743}, "sites": [["Na", "1a", 0, 0, 0], ["Li", "1c", "1/3", "2/3", 0], ["Li", "1f", "2/3", "1/3", 0.5], ["Ru", "3j", 0.0151, 0.3535, 0], ["Ru", "3k", 0.3608, 0.346, 0.5], ["O", "3j", 0.1112, 0.8061, 0], ["O", "3j", 0.5463, 0.4122, 0], ["O", "3k", 0.1323, 0.5382, 0.5], ["O", "3k", 0.2804, 0.103, 0.5]], "relaxed_in": "r²SCAN", "starting_structure": "a calculated one from the Materials Project", "slab": {"atoms": 63, "thickness_A": 14.1, "surface_cell": {"a": 2.74, "b": 16.32, "gamma": 90.0}}}, "values": {"mean_surface_energy_J_per_m2": 1.53, "work_function_eV": [2.84, 6.06], "mean_tensile_surface_stress_averaged_over_directions_N_per_m": -0.8, "outer_atoms_move_out_from_slab_middle_A": [{"Li": {"least": -0.4, "greatest": -0.28}, "Na": -0.45}, {"O": 0.01}], "moment_within_spheres_of_topmost_atoms_μB": [{"Ru": 0.23}, {"Ru": {"least": 0.16, "greatest": 0.85}}], "their_moment_within_spheres_in_the_crystal_μB": [{"Ru": 0.29}, {"Ru": 0.44}]}, "ground_state": {"method": "r²SCAN", "program": "dft", "energy_above_hull_meV_per_atom": 46, "magnetic_order": "ferrimagnetic"}, "notes_on_the_results": {"notes": ["Relaxing forms new Li–O bonds of 1.89 Å in place of severed ones.", "The cut breaks 13.4 Li–O (2.14 to 2.15 Å), 11.2 Na–O (2.52 to 2.69 Å) and 8.9 Ru–O (1.95 to 2.05 Å) bonds per nm², for the two new faces together.", "Another cut of this face gives 1.38 J/m², as the mean of its two sides.", "Another cut of this face gives 1.4 J/m², as the mean of its two sides.", "The remaining notes are on the crystal's structure and ground state.", "The crystal's relaxation moved far from the starting structure.", "The crystal's relaxation began in space group P-3 with 21 atoms in the primitive cell, and didn't keep that symmetry.", "Another structure of this formula, one from the Materials Project in space group P-1, lies 33 meV per atom below the crystal.", "The ground state leaves out spin–orbit coupling, which is strong on Ru, and can change or remove the moments, and with them the order and any gap."]}, "run_times": {"this_property": ["The learned potential PET-OMat, first guess at the structure, which DFT may not use (21 atoms): 16 s on 4 vCPUs (AMD EPYC).", "The learned potential PET-OMat, screening and relaxations of candidate slabs, 5 runs: from 91 s (at most 96 atoms, 1 face) to 5.7 min (at most 96 atoms, 6 faces) on 16 vCPUs, summing to 15 min.", "r²SCAN relaxation in a fixed cell, 6 runs (spin-polarised, cell with vacuum): from 7.7 min (63 atoms, 42 k-points, 6 steps) to 37 min (84 atoms, 28 k-points, 19 steps) on 16 vCPUs, summing to 86 min.", "r²SCAN single point, 10 runs (spin-polarised): from 3.7 min (21 atoms, 960 k-points) to 18 min (84 atoms, 60 k-points, cell with vacuum) on 16 vCPUs (AMD EPYC), summing to 79 min.", "Together these used 48 vCPU-hours.", "These runs were for 6 cuts of its faces together."]}}